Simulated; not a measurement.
{"material": "amorphous SiO₂/largely crystalline HfO₂ with an oxide layer of 50% W and 50% Yb, at 10.9×10¹⁴ cations/cm²", "family": "thinner and thicker dipole layers between amorphous silica and largely crystalline hafnia", "design": {"dopant": "Yb", "codopant": "W", "share": 50, "cations": 12}, "added_cations_1e14_per_cm2": {"W": 5.44, "Yb": 5.44}, "method": "Learned potentials made this structure. NEP89 quenched the two films, and PET-MAD relaxed them, and then, with every mass set to 25 u, melted the middle of the stack at 5000 K, held it at 3200 K for 4.5 ps, cooled it to 1400 K in 9 ps and then to 100 K, and relaxed it. r²SCAN in VASP at 420 eV (PAW, Γ point, dipole correction) then relaxed it for up to 12 steps, towards 0.12 eV/Å. Atoms tagged 0 stayed where the potentials put them, and those tagged 2 moved as one body. A threshold shift is the vacuum step of a blank, which is the same stack with a layer of HfO₂, less this stack's. The learned potential is poor for open 4f shells, so it melted Lu in place of Yb, and only the DFT relaxation tells the two apart. There Yb is trivalent, with its 4f electrons held in the core, so their levels are left out of the gap. Our DFT code has no PAW file of Eu, Gd or Yb with 4f in the core, so VASP calculated these cells. The undoped ones are our DFT code's. The blank's layer has as many cations as this one. What HSE06 adds to the blank is taken from a blank with eight. No cell was tested for whether bonds still join the silica to the hafnia.", "check_against_measurements": "At this dose the method failed its check. With La, Al and Y, mean shifts from the blank were 0.37 V off, where predicting no shift gives 0.29, though the three came out in the measured order. From the stack with no layer, which wasn't the check's zero, they were 0.20 V off. The measured values were interpolated or scaled from other doses, and the other elements and quantities are unchecked at this one. No measured shift was compared for W. No measured shift was compared for Yb.", "limits": "There is no silicon channel, gate metal or fixed charge, and the layer was put at the interface by hand. The potentials have no explicit long-range electrostatics. PET-MAD's energies favour large dipoles more than r²SCAN's do, so it probably exaggerates differences between layers. The slab's free faces can set its gap. The melt's height is fixed by an assumed volume for each oxide, which the added thickness mostly repeats.", "note": "This is one small glass. Its step scatters from glass to glass by 0.6 to 1.2 V, depending on the layer, so only the mean of many is a prediction. A state's shares are of its weight inside VASP's PAW spheres, and another division would give other shares.", "zero_of_the_shifts": "The blank only adds HfO₂ to HfO₂, which should shift nothing, yet its vacuum step lies 0.41 ± 0.05 V from that of the stack with no layer, for an unknown cause. So the zero of these shifts is unsure by about that much, and those from the blank were mostly more negative than the measured ones. This layer's mean shift is negative from the blank and positive from the stack with no layer, so the calculation doesn't show which way it moves a threshold.", "threshold_shift_of_all_cells_V": {"mean": -0.281, "standard_error": 0.092, "cells": 128, "mean_from_the_stack_with_no_layer": 0.129}, "r2SCAN": {"vacuum_step_hafnia_less_silica_eV": -1.796, "slab_gap_eV": 2.952, "highest_filled_state_shares": {"O": 0.86, "Si": 0.0, "Hf": 0.05, "W": 0.0, "Yb": 0.08}, "lowest_empty_state_shares": {"O": 0.23, "Si": 0.01, "Hf": 0.01, "W": 0.73, "Yb": 0.02}, "threshold_shift_V": -0.18, "largest_force_left_eV_per_angstrom": 0.177, "dopants": {"W": {"effective_coordination_number": 4.19, "oxygen_bond_angstrom": 1.818, "share_of_its_oxygens_on_Si": 0.27, "share_of_its_oxygens_on_Hf": 0.27}, "Yb": {"effective_coordination_number": 5.83, "oxygen_bond_angstrom": 2.208, "share_of_its_oxygens_on_Si": 0.24, "share_of_its_oxygens_on_Hf": 0.41}}, "Si_O_Si_bridges": 41, "oxygens_on_one_Si": 14, "O_O_bonds": 0}, "structure_from_the_learned_potentials": {"cell_angstrom": [10.5, 10.5, 32.0], "elements": "O O Si O Si O O O O O Si Si O O O O O O O Si O O Si O O O O O Si O O O O Si O Si O Si O O Si O O O Si O O O Si O Si Si Si Si Si O O O O O O O O O Si Si Si Si O Si O Si Hf O O O Hf Hf O O O O O O Hf Hf O O O O O O O O O O O O O O O Hf Hf O O Hf Hf O O Hf Hf O O O Hf O O Hf Hf Hf O Hf O O O O O Hf O O Hf Hf O Hf O O O O Hf Hf O O Hf Hf O W W O Yb O Yb W O O O O O O O O O W Yb W O O W Yb O O O O O O O O O O Yb O O O Yb", "tags": "000100110111100000111011001101010000010101100100101111111100111110000000112212212121222121111221222222112111122221221122112121122211211112121112111111111111111111111111111111111111111", "positions_angstrom": [[3.497, 2.172, 6.502], [4.709, 10.22, 8.829], [0.591, 2.062, 8.864], [7.396, 2.525, 9.67], [2.102, 1.363, 6.512], [1.678, 7.81, 5.404], [0.737, 2.111, 10.476], [5.54, 3.842, 10.92], [9.574, 1.588, 8.52], [8.703, 0.25, 10.614], [6.051, 3.395, 9.446], [0.168, 5.785, 12.002], [3.769, 0.309, 11.285], [1.025, 2.388, 5.846], [9.637, 4.157, 6.595], [4.038, 8.484, 6.056], [7.383, 0.137, 8.471], [5.687, 0.768, 6.662], [4.615, 8.326, 10.79], [4.741, 5.011, 11.701], [1.06, 4.412, 11.753], [10.448, 8.305, 9.137], [4.82, 9.905, 10.465], [5.507, 6.139, 12.613], [1.365, 6.654, 7.785], [8.922, 6.267, 8.215], [8.051, 8.13, 9.997], [2.251, 7.726, 10.072], [2.509, 8.99, 6.162], [7.856, 1.364, 13.671], [2.26, 10.498, 5.637], [1.983, 10.059, 13.211], [4.19, 7.248, 8.433], [8.236, 1.189, 9.339], [9.948, 6.637, 5.869], [6.011, 10.142, 7.803], [7.526, 5.428, 6.175], [3.781, 7.237, 9.98], [5.747, 3.474, 6.577], [8.052, 6.586, 14.474], [4.978, 2.168, 7.116], [9.95, 6.242, 10.616], [9.433, 5.217, 12.883], [4.911, 2.234, 8.759], [9.001, 5.64, 6.724], [8.202, 8.727, 12.438], [5.216, 6.1, 6.537], [1.629, 1.094, 8.06], [0.906, 2.806, 11.934], [0.963, 3.523, 8.224], [9.025, 5.225, 14.421], [9.308, 7.204, 9.489], [3.027, 0.643, 12.713], [6.297, 1.436, 18.167], [7.832, 9.415, 10.991], [3.898, 5.752, 10.55], [3.808, 4.523, 12.948], [1.45, 6.898, 19.066], [6.573, 4.87, 8.63], [2.074, 9.091, 7.715], [6.6, 9.388, 14.411], [6.338, 10.067, 11.017], [10.226, 2.468, 13.011], [6.396, 0.752, 16.763], [9.04, 2.29, 14.115], [6.244, 4.941, 7.022], [4.938, 7.596, 7.064], [1.471, 7.997, 8.71], [6.199, 8.6, 7.337], [1.042, 6.544, 6.186], [1.518, 5.007, 5.902], [0.704, 3.779, 6.621], [9.888, 9.09, 22.427], [0.955, 2.583, 22.1], [6.332, 6.437, 24.781], [9.832, 3.914, 24.591], [6.404, 3.7, 22.499], [8.082, 5.322, 25.073], [8.078, 9.201, 26.527], [9.962, 5.235, 21.02], [6.332, 3.913, 24.589], [4.476, 5.308, 19.072], [2.831, 6.437, 24.782], [3.818, 3.231, 17.301], [4.581, 5.323, 25.073], [1.08, 0.074, 25.059], [8.085, 6.762, 26.593], [4.472, 2.464, 22.592], [9.831, 1.194, 24.773], [1.086, 10.362, 22.915], [4.718, 5.057, 22.599], [5.019, 1.086, 19.05], [7.193, 4.778, 20.279], [4.579, 9.202, 26.531], [4.582, 6.761, 26.596], [7.755, 1.424, 19.033], [6.329, 9.165, 24.577], [4.58, 3.948, 26.542], [9.832, 6.44, 24.771], [4.579, 1.506, 26.587], [9.832, 9.168, 24.575], [6.332, 7.912, 26.163], [4.435, 6.185, 20.888], [3.536, 8.515, 18.03], [2.831, 9.163, 24.577], [0.27, 5.732, 17.403], [9.822, 3.803, 22.422], [6.366, 10.378, 21.067], [1.185, 7.42, 16.519], [1.08, 5.322, 25.072], [9.832, 7.91, 26.158], [1.082, 3.948, 26.544], [1.081, 1.506, 26.59], [7.305, 8.232, 19.371], [2.831, 7.911, 26.164], [2.83, 1.189, 24.771], [7.976, 5.08, 22.866], [4.624, 1.078, 21.022], [9.831, 2.656, 26.171], [6.331, 2.655, 26.169], [8.149, 2.533, 22.756], [8.017, 1.101, 21.269], [8.08, 3.948, 26.545], [0.655, 1.596, 18.205], [2.83, 3.913, 24.588], [4.584, 10.013, 22.899], [5.95, 7.333, 21.468], [4.58, 0.073, 25.057], [1.076, 6.761, 26.593], [6.331, 1.189, 24.775], [3.056, 3.866, 18.931], [2.71, 3.57, 22.363], [8.081, 1.506, 26.591], [2.687, 9.169, 22.495], [1.079, 7.84, 22.797], [10.016, 7.787, 20.874], [1.109, 5.047, 22.963], [1.08, 9.201, 26.529], [1.065, 6.498, 21.291], [8.081, 0.076, 25.058], [2.911, 10.454, 20.96], [8.185, 7.928, 22.695], [6.46, 8.992, 22.508], [2.831, 2.655, 26.167], [1.861, 2.195, 15.707], [4.347, 6.182, 14.197], [8.072, 8.439, 14.278], [6.499, 3.141, 18.036], [3.494, 3.054, 14.56], [7.894, 8.496, 16.392], [5.337, 4.562, 16.754], [7.744, 7.486, 17.854], [8.44, 3.728, 14.658], [6.809, 6.021, 17.628], [9.74, 0.092, 20.996], [2.996, 2.469, 20.415], [6.376, 2.484, 20.903], [3.405, 7.66, 14.152], [9.366, 6.872, 18.303], [4.151, 1.056, 13.821], [1.139, 9.659, 19.066], [7.961, 3.473, 19.257], [6.11, 1.101, 14.755], [1.831, 8.388, 18.049], [9.057, 4.252, 18.146], [0.894, 6.942, 12.826], [0.714, 1.164, 16.498], [1.1, 1.003, 20.43], [9.718, 1.572, 15.511], [1.341, 4.337, 18.148], [2.612, 4.986, 20.893], [9.196, 2.774, 20.485], [1.337, 9.981, 16.384], [10.134, 5.424, 15.564], [3.412, 5.112, 15.364], [8.075, 10.368, 22.959], [3.067, 7.554, 21.27], [9.686, 9.085, 14.592], [8.221, 6.596, 21.094], [2.278, 2.155, 12.578], [5.487, 3.157, 15.116], [5.621, 6.409, 15.358], [1.323, 8.395, 14.259]]}, "structure_after_r2SCAN": {"cell_angstrom": [10.5, 10.5, 32.0], "elements": "O O Si O Si O O O O O Si Si O O O O O O O Si O O Si O O O O O Si O O O O Si O Si O Si O O Si O O O Si O O O Si O Si Si Si Si Si O O O O O O O O O Si Si Si Si O Si O Si Hf O O O Hf Hf O O O O O O Hf Hf O O O O O O O O O O O O O O O Hf Hf O O Hf Hf O O Hf Hf O O O Hf O O Hf Hf Hf O Hf O O O O O Hf O O Hf Hf O Hf O O O O Hf Hf O O Hf Hf O W W O Yb O Yb W O O O O O O O O O W Yb W O O W Yb O O O O O O O O O O Yb O O O Yb", "tags": "000100110111100000111011001101010000010101100100101111111100111110000000112212212121222121111221222222112111122221221122112121122211211112121112111111111111111111111111111111111111111", "positions_angstrom": [[3.497, 2.172, 6.502], [4.709, 10.22, 8.829], [0.591, 2.062, 8.864], [7.401, 2.525, 9.656], [2.102, 1.363, 6.512], [1.678, 7.81, 5.404], [0.76, 2.096, 10.47], [5.541, 3.804, 10.911], [9.574, 1.588, 8.52], [8.717, 0.242, 10.599], [6.055, 3.388, 9.433], [0.206, 5.769, 11.911], [3.805, 0.307, 11.27], [1.025, 2.388, 5.846], [9.637, 4.157, 6.595], [4.038, 8.484, 6.056], [7.383, 0.137, 8.471], [5.687, 0.768, 6.662], [4.621, 8.312, 10.785], [4.763, 4.996, 11.663], [1.139, 4.434, 11.646], [10.448, 8.305, 9.137], [4.839, 9.887, 10.459], [5.589, 6.138, 12.505], [1.365, 6.654, 7.785], [8.922, 6.267, 8.215], [8.03, 8.128, 9.934], [2.252, 7.715, 10.069], [2.509, 8.99, 6.162], [8.019, 1.384, 13.491], [2.26, 10.498, 5.637], [2.005, 10.122, 13.182], [4.19, 7.248, 8.433], [8.236, 1.189, 9.339], [9.948, 6.637, 5.869], [6.011, 10.142, 7.803], [7.526, 5.428, 6.175], [3.782, 7.224, 9.976], [5.747, 3.474, 6.577], [8.277, 6.576, 14.47], [4.978, 2.168, 7.116], [9.968, 6.236, 10.554], [9.46, 5.158, 12.753], [4.911, 2.234, 8.759], [9.001, 5.64, 6.724], [8.313, 8.66, 12.349], [5.216, 6.1, 6.537], [1.629, 1.094, 8.06], [1.01, 2.837, 11.89], [0.963, 3.523, 8.224], [9.18, 5.186, 14.318], [9.303, 7.213, 9.466], [3.075, 0.686, 12.687], [6.526, 1.396, 17.878], [7.86, 9.396, 10.954], [3.902, 5.727, 10.519], [3.849, 4.575, 12.945], [1.678, 6.773, 18.785], [6.573, 4.87, 8.63], [2.074, 9.091, 7.715], [6.686, 9.411, 14.227], [6.36, 10.04, 11.012], [10.395, 2.522, 13.028], [6.604, 0.735, 16.468], [9.164, 2.293, 14.056], [6.244, 4.941, 7.022], [4.938, 7.596, 7.064], [1.471, 7.997, 8.71], [6.199, 8.6, 7.337], [1.042, 6.544, 6.186], [1.518, 5.007, 5.902], [0.704, 3.779, 6.621], [10.128, 8.983, 22.089], [1.212, 2.505, 21.83], [6.587, 6.321, 24.43], [10.087, 3.798, 24.24], [6.673, 3.609, 22.159], [8.336, 5.205, 24.722], [8.332, 9.084, 26.176], [10.216, 5.129, 20.718], [6.586, 3.796, 24.238], [4.714, 5.173, 18.747], [3.086, 6.32, 24.431], [4.009, 3.154, 16.96], [4.836, 5.206, 24.722], [1.335, -0.042, 24.708], [8.339, 6.646, 26.242], [4.74, 2.376, 22.264], [10.085, 1.077, 24.422], [1.351, 10.265, 22.537], [4.935, 4.944, 22.277], [5.241, 1.056, 18.758], [7.376, 4.675, 20.093], [4.834, 9.085, 26.18], [4.836, 6.645, 26.245], [8.0, 1.362, 18.717], [6.583, 9.048, 24.226], [4.834, 3.832, 26.191], [10.086, 6.323, 24.42], [4.834, 1.39, 26.236], [10.086, 9.051, 24.224], [6.587, 7.795, 25.812], [4.674, 6.067, 20.572], [3.757, 8.467, 17.788], [3.086, 9.046, 24.226], [0.545, 5.642, 17.154], [10.079, 3.694, 22.105], [6.607, 10.283, 20.738], [1.447, 7.302, 16.262], [1.335, 5.206, 24.721], [10.086, 7.793, 25.807], [1.337, 3.832, 26.193], [1.335, 1.389, 26.238], [7.618, 8.057, 19.262], [3.086, 7.794, 25.813], [3.085, 1.072, 24.42], [8.249, 4.981, 22.574], [4.884, 0.986, 20.719], [10.086, 2.539, 25.82], [6.586, 2.538, 25.818], [8.387, 2.441, 22.433], [8.26, 0.994, 20.954], [8.334, 3.831, 26.194], [0.812, 1.477, 18.084], [3.084, 3.796, 24.237], [4.843, 9.914, 22.583], [6.151, 7.212, 21.221], [4.834, -0.044, 24.706], [1.331, 6.644, 26.242], [6.585, 1.073, 24.424], [3.286, 3.735, 18.636], [2.977, 3.486, 22.046], [8.335, 1.389, 26.24], [2.953, 9.05, 22.156], [1.33, 7.759, 22.448], [10.246, 7.661, 20.571], [1.378, 4.96, 22.629], [1.334, 9.084, 26.178], [1.309, 6.397, 20.966], [8.336, -0.041, 24.707], [3.213, 10.341, 20.657], [8.422, 7.857, 22.388], [6.699, 8.896, 22.172], [3.086, 2.538, 25.816], [2.002, 1.993, 15.585], [4.471, 6.237, 14.111], [8.168, 8.446, 14.205], [6.725, 3.1, 17.781], [3.615, 3.079, 14.606], [7.932, 8.598, 16.268], [5.578, 4.569, 16.552], [7.972, 7.448, 17.643], [8.561, 3.716, 14.631], [7.115, 5.92, 17.428], [9.958, -0.013, 20.685], [3.233, 2.365, 20.142], [6.638, 2.374, 20.586], [3.509, 7.715, 14.024], [9.671, 6.934, 17.868], [4.204, 1.074, 13.79], [1.386, 9.533, 18.931], [8.185, 3.409, 19.008], [6.227, 1.134, 14.498], [2.042, 8.33, 17.8], [9.305, 4.26, 17.952], [0.911, 6.923, 12.757], [0.801, 1.028, 16.377], [1.367, 0.875, 20.265], [9.792, 1.531, 15.447], [1.581, 4.21, 17.875], [2.866, 4.88, 20.558], [9.43, 2.68, 20.203], [1.406, 9.808, 16.287], [10.417, 5.298, 15.337], [3.582, 5.182, 15.337], [8.307, 10.276, 22.628], [3.323, 7.427, 20.964], [9.777, 9.142, 14.488], [8.455, 6.476, 20.855], [2.394, 2.211, 12.508], [5.664, 3.218, 14.878], [5.802, 6.483, 15.233], [1.405, 8.381, 14.149]]}, "run_times": ["melt and quench of 2 cells with the learned potential PET-MAD, 64 runs (183 atoms): 2,363 to 5,221 s each on 4 vCPUs (AMD EPYC, Intel Xeon).", "r²SCAN relaxation in VASP, 128 runs (183 atoms): 1,918 to 6,652 s each on 16 vCPUs (AMD EPYC, Intel Xeon).", "HSE06 single point in VASP, 4 runs (183 atoms): 1,917 to 3,871 s each on 16 vCPUs (AMD EPYC)."]}